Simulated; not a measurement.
{"formula": "CuCd2GaTe4", "space_group": "I-42m", "property": "Pockels effect", "method": {"name": "r²SCAN perturbation theory for χ⁽²⁾, the Raman tensors and the Born charges, and r²SCAN+rVV10 finite displacements for the vibrations at Γ, in a clamped cell at 0 K and at low optical frequency", "program": "The DFT code, with our own scripts for combining those by Veithen, Gonze and Ghosez's formula", "known_error": "In our tests on three crystals whose gaps in r²SCAN are under 1.5 eV, CdSe's r was 0.9 times the measured one, GaAs's 1.4 times, and CuCl's had the wrong sign."}, "notes": ["r is in Voigt's notation, with x, y and z along a, b and c. Symmetry gives the entries that aren't listed, and all change sign in the inverted crystal.", "Each largest value is over all polarisations of the light and directions of the field. The field's sense, which isn't given, is the one that makes r positive, and its parts' signs follow that.", "A field E changes the refractive index n by −n³rE/2.", "Copper's filled 3d levels lie too high in r²SCAN, which often makes the gap far too narrow, so the electrons' response may be several times too large.", "The values leave out spin–orbit coupling.", "The remaining notes are on the crystal's structure and ground state.", "r²SCAN+rVV10 puts Cu's and Ag's filled d levels too high, so such a compound's gap is typically 0.6 to 1.1 eV too narrow, and can close.", "With spin–orbit coupling a gap in r²SCAN+rVV10 is usually too narrow, so it needn't be nearer the real one than the gap without."], "values": {"largest_r_pm_per_V": 6.71, "largest_n3r_pm_per_V": 195, "largest_n3r_over_the_permittivity_along_the_field_pm_per_V": 16.2, "of_the_largest_r": {"light_polarised": "at θ = 53° from z and φ = 45° from x", "field": "at θ = 59° from z and φ = 45° from x", "electrons_part_pm_per_V": 6.14, "ions_part_pm_per_V": 0.57, "clamped_permittivity_along_the_field": 12.1, "vibrations_that_give_most": [{"frequency_cm-1": 43, "part_pm_per_V": 0.44, "kinetic_energy": "46% on Te, 31% on Cd and 16% on Cu"}, {"frequency_cm-1": 157, "part_pm_per_V": 0.35, "kinetic_energy": "45% on Te, 35% on Cu and 20% on Cd"}, {"frequency_cm-1": 142, "part_pm_per_V": -0.23, "kinetic_energy": "53% on Cd, 25% on Cu and 19% on Te"}]}, "r_pm_per_V": {"r41": -5.98, "r63": -5.43}, "electrons_parts_pm_per_V": {"r41": -5.36, "r63": -5.25}, "ions_parts_pm_per_V": {"r41": -0.62, "r63": -0.18}, "refractive_indices_for_light_polarised": {"across c": 3.086, "along c": 3.054}}, "structure": {"cell": {"a": 6.217, "c": 12.656}, "sites": [["Cu", "2a", 0, 0, 0], ["Cd", "4d", 0, 0.5, 0.25], ["Ga", "2b", 0, 0, 0.5], ["Te", "8i", 0.246, 0.246, 0.1125]], "relaxed_in": "r²SCAN+rVV10", "starting_structure": "a calculated one from the Materials Project"}, "ground_state": {"method": "r²SCAN+rVV10", "program": "dft", "energy_above_hull_meV_per_atom": 24, "magnetic_order": "none"}, "notes_on_the_results": {"notes": ["The electrons' response keeps r²SCAN's own gap, which is about 0.8 eV on its k-mesh, though a mesh can miss the band edges. The cell is clamped, as above its acoustic resonances, so the part that a piezoelectric strain adds is left out.", "The product n³r is largest for about the same light and field as r.", "The ratio of n³r to the clamped permittivity along the field is largest for about the same light and field as r."]}, "run_times": {"this_property": ["r²SCAN DFPT Raman tensors and χ⁽²⁾ with their ground state (8 atoms, 4×4×4 k-mesh, 10×10×10 k-mesh for the density and further k-points of its own for the field's response): 22 min on 16 vCPUs (AMD EPYC).", "r²SCAN+rVV10 finite-difference Γ-point phonons with their ground state (8 atoms, 147 k-points): 73 s on 16 vCPUs (AMD EPYC).", "r²SCAN DFPT permittivity and Born charges with their ground state (8 atoms, 147 k-points, further k-points of its own for the field's response): 67 s on 16 vCPUs (AMD EPYC).", "Together these used 6.6 vCPU-hours."]}}